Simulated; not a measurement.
{"formula": "RbTiO(PO4)", "space_group": "Pna2_1", "property": "point defect", "of": {"defect": "interstitial H"}, "method": {"name": "DD-RSH-CAM supercell at one k-point, with the atoms held where r²SCAN left them after a search in PBEsol, and corrected for its size", "program": "Our DFT code for the hybrid's energies, with VASP 6.6.1 for the search and the defect's orbitals, our DFT code for the band gap and the permittivities, and pydefect 0.10.1 for the correction", "known_error": "This sort of defect wasn't checked systematically, but donors' levels deeper than 0.1 eV were 0.4 eV from measured ones on average, and anion vacancies' 0.2 eV. Those checks against measurement, and any on this hybrid's levels in the notes, took its energies from VASP, and weren't repeated with our DFT code's, which are used here."}, "notes": ["Charges from +1 to −1 were calculated, in a supercell of 128 atoms whose images lie 12.4 Å apart. There, at one mean-value k-point, away from Γ, VASP relaxed eleven defect structures with PBEsol, and then, with r²SCAN, the best at each charge that the defect held. A relaxation stops, often at its first step in the second functional, once it is predicted to gain under 4 meV more in the first or 8 meV in the second, and that gain is counted. One that runs out of steps may have up to 50 meV left. The size correction (after Kumagai and Oba) uses a static permittivity of 13 to 28 by axis.", "Only its likeliest places were calculated, so a lower one may have been missed. Only the nearest neighbours are listed, so longer bonds may be left out.", "The remaining notes are on the crystal's structure and ground state.", "In a wide-gap oxide of Ti, V, Nb, Ta, Mo or W, the gap in r²SCAN is typically 0 to 15% below the measured edge of absorption, by our tests."], "caution": "Some of these results are doubtful; see the notes after them.", "values": {"host_band_gap_eV": 6.95, "stable_charges": [1, 0, -1], "transition_levels": [{"charges": "+1/0", "above_valence_band_eV": 5.01, "below_conduction_band_eV": 1.94}, {"charges": "0/-1", "above_valence_band_eV": 6.75, "below_conduction_band_eV": 0.2}]}, "structure": {"cell": {"a": 12.981, "b": 6.525, "c": 10.551}, "sites": [["Rb", "4a", 0.1064, 0.1912, 0], ["Rb", "4a", 0.1165, 0.7828, 0.2487], ["Ti", "4a", 0.1287, 0.4986, 0.5675], ["Ti", "4a", 0.2466, 0.7622, 0.817], ["P", "4a", 0.0004, 0.3351, 0.3123], ["P", "4a", 0.1799, 0.0029, 0.5602], ["O", "4a", 0.0138, 0.4804, 0.4244], ["O", "4a", 0.0139, 0.5388, 0.6894], ["O", "4a", 0.095, 0.8035, 0.8337], ["O", "4a", 0.0978, 0.203, 0.292], ["O", "4a", 0.1133, 0.1922, 0.5887], ["O", "4a", 0.1141, 0.8136, 0.5301], ["O", "4a", 0.2208, 0.4589, 0.4306], ["O", "4a", 0.2227, 0.5511, 0.6837], ["O", "4a", 0.249, 0.4596, 0.1742], ["O", "4a", 0.2488, 0.5438, 0.9449]], "relaxed_in": "r²SCAN", "starting_structure": "a measured one from the Crystallography Open Database"}, "ground_state": {"method": "r²SCAN", "program": "our DFT code", "energy_above_hull_meV_per_atom": 0, "magnetic_order": "none"}, "notes_on_the_results": {"notes": ["VASP then ran DD-RSH-CAM on three of the defect's structures and on the perfect cell, with the atoms held. Those are the states that were stable in r²SCAN or might become so, and the hybrid hasn't tested any other charge. The valence-band top is the perfect cell's highest level, moved by r²SCAN's step from its k-point to the true top, and the gap of 6.9 eV is DD-RSH-CAM's by our DFT code. DD-RSH-CAM's share of exact exchange falls from 100% at short range to 29% at long range, which is the inverse of the crystal's electronic permittivity, and is half way between at 0.4 Å. Where a band edge is made of d levels whose shell isn't full, DD-RSH-CAM's gap can be far too wide: by 1 to 3 eV in the monoxides from MnO to NiO (Liu et al., 2020, J. Phys.: Condens. Matter 32, 015502). In our tests it is 0.7 eV too wide in TiO₂, whose shell is empty, and in LiCoO₂, whose cobalt has no moment, it is 6.5 eV where HSE06 gives 4.2. Our DFT code then ran each of VASP's DD-RSH-CAM supercells again, with its own PAW files, starting from VASP's spins, and sought no other spin. The hybrid's energies and forces, the potentials for its size corrections and the perfect cell's levels are all our DFT code's. VASP's runs give only the shapes and heights of the defect's orbitals, which decide whether a state counts, and the atoms' shares of the spin.", "As the Fermi level rises through the gap, the defect's charge goes from +1 to 0, then −1. (+1/0) lies 5.01 eV above the valence-band top and 1.94 eV below the conduction-band bottom. (0/−1) lies 6.75 eV above the valence-band top and 0.20 eV below the conduction-band bottom.", "Counting from the valence-band top, the study from r²SCAN's energies, in HSE06's gap of 4.8 eV, has (+1/0) at 3.99 eV. That puts (+1/0) 0.80 eV below HSE06's conduction-band bottom.", "At a charge of +1, it has 1 O at 0.97 Å. At a charge of 0, with one unpaired electron and 89% of the atoms' spin on one Ti, it has 1 O at 0.97 Å. At a charge of −1, it has 1 Ti at 1.66 Å.", "At a charge of 0, DD-RSH-CAM leaves a force of 3.2 eV/Å, net of any in the perfect cell, on an atom, so that state might gain up to some tenths of an eV by relaxing.", "In the study in r²SCAN, the last electron at a charge of −1 is bound hardly more deeply, if at all, than one that traps itself in the perfect crystal, which gains 0.80 eV with its self-interaction avoided. So it may belong or pass to the host, and that charge may not be stable."]}, "run_times": {"this_property": ["Our DFT code, r²SCAN DFPT permittivity and Born charges with their ground state (64 atoms, 12 k-points, further k-points of its own for the field's response): 2.7 min on 16 vCPUs (Intel Xeon).", "Our DFT code, RPA@r²SCAN dielectric matrix at one q-point with its ground state (64 atoms, 2 k-points, 3,728 empty bands, 100 eV screening cutoff): 9.3 min on 16 vCPUs (Intel Xeon).", "Our DFT code, DD-RSH-CAM single point (64 atoms, 8 k-points): 3.7 min on 32 vCPUs (Intel Xeon).", "Our DFT code, r²SCAN single point (64 atoms, 12 k-points): 22 s on 4 vCPUs (AMD EPYC).", "Our DFT code, HSE06 single point (64 atoms, 8 k-points): 4.4 min on 32 vCPUs (Intel Xeon).", "Our DFT code, r²SCAN single point with band energies (64 atoms, 45 k-points, bands at 4 k-points): 23 s on 16 vCPUs (AMD EPYC).", "Our DFT code, r²SCAN DFPT Γ-point phonons, permittivity and Born charges with their ground state (64 atoms, 12 k-points, further k-points of its own for the field's response): 13 min on 16 vCPUs (Intel Xeon).", "pydefect, finite-size charge corrections, 13 runs: 2 to 5 s each on 4 vCPUs, summing to 41 s.", "pydefect, finite-size charge corrections, 2 runs: 3 to 4 s each on 16 vCPUs (AMD EPYC).", "Our DFT code, DD-RSH-CAM single point of a supercell, 3 runs (1 k-point): from 6.1 min to 23 min (both of those: 129 atoms) on 4 vCPUs (Intel Xeon), summing to 39 min.", "Our DFT code, DD-RSH-CAM single point of a supercell (129 atoms, 1 k-point, spin-polarised): 12 min on 16 vCPUs (Intel Xeon).", "Its runs, timed or not, include those on the perfect crystal, and the semilocal search for the defect's structures."]}}